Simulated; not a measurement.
{"material": "amorphous Si₃₈Ge₂₈Te₃₄", "family": "selector and phase-change alloys", "design": {"base": "Te", "second": "Ge", "second_percent": 28, "third": "Si", "third_percent": 38, "fourth": null, "fourth_percent": 0}, "nominal_atomic_percent": {"Ge": 28.0, "Si": 38.0, "Te": 34.0}, "method": "One cell of this glass, which learned potentials quenched from the melt and DFT then relaxed. One cell's values scatter about the glass's. The melts were cooled under a load, which was chosen to bring six trial glasses near their measured densities. So fast a quench leaves more disorder than a real glass has, and the composition may really crystallise or unmix. VASP then calculated the cells in r²SCAN+rVV10 at one k-point, without spin. A cell counts as relaxed if no force is over 0.15 eV/Å. A learned potential proposes how the ions follow a strain or a field, and directions in which it slides are pinned. That can leave one cell's modulus a fifth too high. The moduli are Voigt's averages, an upper bound. Neighbours are counted within 0.4 Å of the sum of their covalent radii but not across four-membered rings, and their means are over the atoms. The mean bond length averages each kind of bond's median. The formation energy is from the elements' crystals and molecules, whose runs had their own cutoff and k-meshes, with no correction. The electrons' responses are plain r²SCAN's. The spectrum is of independent electrons on a finer mesh, with the empty bands raised by HSE06's shift. Tauc's line is fitted where α is 100,000 to 400,000 per cm. The index is at 1550 nm, from that spectrum alone. The index leaves out the defects' absorption, below the Tauc gap or under 0.25 eV in r²SCAN. A nearly gapless cell's index can be a fifth from the others'.", "check_against_measurements": {"summary": "Against measurements on chalcogenide films and glasses, this method's mean error, and its root-mean-square error in a change, were: density 3% low and 4% (32 cases, and 1 with no value); Young's modulus 14% low and 20% (32 cases); index 7% high and 11% (18 cases); dielectric constant κ 4% high and 24% (8 cases, and 2 with no value); Tauc gap 22% low and 29% (27 cases). Over amorphous materials of all sorts, they were 1% high and 2% for 50 bond lengths, and 1% high and 13% for 53 coordination numbers. Between like materials the Tauc gap did no better than predicting no change. There were too few cases to judge dielectric constant κ. No formation energy or thermal conductivity was compared.", "properties": {"density": {"bar": "met", "least_change_taken_as_resolved": "10%"}, "Young's modulus": {"bar": "missed, with an error in a change of 20%, against a bar of 13% and 44% for predicting no change", "least_change_taken_as_resolved": "22%"}, "refractive index": {"bar": "missed, with an error in a change of 11%, against a bar of 3.5% and 22% for predicting no change", "least_change_taken_as_resolved": "13%"}, "mean bond length": {"bar": "missed, with an error in a change of 2.7% among films, against a bar of 2% and 22% for predicting no change", "least_change_taken_as_resolved": "4%"}, "mean coordination number": {"bar": "missed, with an error in a change of 13% (15% among films), against a bar of 10% and 69% for predicting no change", "least_change_taken_as_resolved": "17%"}}, "failed": {"Tauc gap, between like materials": "an error in a change of 29%, against a bar of 9% and 24% for predicting no change"}}, "atoms_in_the_cell": {"Ge": 28, "Si": 38, "Te": 34}, "density_g_per_cm3": 4.367, "youngs_modulus_gpa": 42.457, "mean_coordination": 3.32, "mean_bond_length_angstrom": 2.51, "formation_energy_ev_per_atom": 0.11, "bulk_modulus_gpa": 28.382, "shear_modulus_gpa": 16.973, "failures": [], "structure_from_the_learned_potential": {"cubic_cell_side_angstrom": 14.146, "positions_angstrom": {"Ge": [[8.156, 1.48, 2.526], [11.446, 9.789, 5.736], [0.914, 7.208, 9.202], [9.461, 7.231, 8.595], [6.687, 6.383, 11.732], [4.926, 6.802, 3.673], [11.607, 12.718, 7.886], [9.722, 10.582, 0.805], [13.561, 13.671, 10.714], [12.149, 5.361, 14.108], [9.0, 6.5, 6.065], [8.975, 5.367, 2.661], [6.319, 5.523, 7.363], [13.221, 8.095, 10.682], [10.198, 12.984, 0.249], [11.314, 9.097, 9.421], [4.51, 13.162, 2.98], [12.656, 7.362, 3.077], [11.183, 7.414, 5.106], [4.776, 7.399, 8.476], [13.38, 3.389, 8.951], [5.94, 2.669, 6.027], [12.623, 10.449, 7.772], [8.197, 3.97, 6.123], [11.71, 3.689, 7.151], [9.42, 8.112, 0.293], [10.853, 13.317, 4.317], [11.775, 4.293, 10.593]], "Si": [[3.918, 6.326, 0.111], [9.256, 3.336, 4.009], [2.304, 9.383, 6.16], [11.444, 2.327, 11.922], [3.764, 13.817, 10.609], [8.709, 1.492, 9.122], [9.591, 4.954, 9.733], [11.508, 3.098, 4.864], [13.27, 0.994, 12.56], [6.893, 2.441, 10.272], [7.155, 7.272, 13.976], [14.05, 1.042, 8.896], [5.704, 0.735, 11.481], [0.322, 1.261, 3.602], [0.941, 10.792, 7.491], [10.844, 6.581, 1.644], [9.521, 3.381, 8.029], [13.207, 0.05, 6.954], [13.717, 3.035, 2.238], [0.158, 4.316, 0.399], [10.708, 3.497, 13.769], [7.918, 4.336, 11.288], [0.908, 11.808, 11.211], [2.648, 0.056, 6.342], [12.458, 0.919, 4.874], [9.752, 12.774, 6.431], [12.232, 6.261, 11.922], [7.697, 1.638, 0.052], [12.251, 11.356, 4.056], [11.307, 13.058, 10.203], [0.452, 11.858, 4.194], [10.008, 0.73, 10.957], [0.81, 12.798, 6.324], [2.17, 10.837, 9.473], [9.32, 13.489, 2.474], [8.393, 3.751, 13.52], [8.758, 14.131, 12.818], [7.37, 5.202, 0.902]], "Te": [[2.509, 1.172, 8.794], [1.152, 2.485, 13.053], [1.492, 6.465, 0.898], [2.601, 12.977, 12.69], [4.412, 4.936, 5.6], [1.461, 4.666, 9.455], [13.35, 4.701, 4.087], [6.896, 8.301, 9.925], [5.178, 1.48, 13.84], [2.03, 2.254, 5.213], [5.178, 3.498, 8.757], [4.465, 11.87, 9.183], [1.884, 9.827, 3.701], [1.502, 13.45, 2.455], [14.132, 9.802, 12.47], [1.269, 7.172, 6.593], [12.12, 10.084, 1.887], [5.07, 8.563, 0.485], [5.001, 4.703, 1.786], [7.763, 14.067, 7.348], [2.938, 8.536, 10.326], [4.539, 12.773, 5.606], [7.862, 11.409, 2.497], [11.343, 2.174, 1.695], [5.654, 1.486, 3.321], [9.945, 7.383, 11.98], [7.02, 12.713, 11.66], [7.604, 7.343, 3.878], [10.326, 10.91, 11.07], [4.206, 5.435, 11.931], [8.972, 10.407, 6.336], [12.789, 13.222, 0.034], [4.834, 9.217, 6.505], [12.018, 6.313, 7.402]]}}, "structure_relaxed_by_dft": {"cubic_cell_side_angstrom": 14.143, "positions_angstrom": {"Ge": [[8.36, 1.647, 2.483], [11.399, 9.686, 5.746], [0.896, 7.166, 9.253], [9.509, 7.27, 8.6], [6.681, 6.359, 11.726], [4.897, 6.779, 3.653], [11.603, 12.678, 7.896], [9.555, 10.421, 1.409], [13.572, 13.686, 10.717], [12.146, 5.346, 14.12], [8.852, 6.468, 6.121], [8.988, 5.402, 2.647], [6.193, 5.643, 7.353], [13.272, 8.197, 10.76], [10.005, 12.722, 0.325], [11.347, 9.128, 9.469], [4.867, 13.554, 2.8], [12.643, 7.446, 3.027], [11.075, 7.326, 5.03], [4.742, 7.511, 8.465], [13.371, 3.371, 8.943], [5.988, 2.567, 6.1], [12.618, 10.405, 7.777], [8.203, 3.941, 6.072], [11.706, 3.687, 7.136], [9.467, 8.214, 0.208], [10.807, 13.245, 4.301], [11.77, 4.31, 10.57]], "Si": [[3.876, 6.391, 0.067], [9.336, 3.41, 3.984], [2.299, 9.336, 6.161], [11.406, 2.337, 11.901], [3.792, 13.828, 10.539], [8.71, 1.472, 9.135], [9.583, 4.952, 9.701], [11.558, 3.095, 4.843], [13.196, 0.977, 12.594], [6.897, 2.468, 10.263], [7.204, 7.274, 13.947], [14.093, 1.021, 8.864], [5.724, 0.754, 11.451], [0.236, 1.177, 3.554], [0.921, 10.718, 7.493], [10.818, 6.647, 1.584], [9.512, 3.347, 8.016], [13.209, 0.021, 6.93], [13.737, 3.033, 2.239], [0.166, 4.3, 0.386], [10.71, 3.478, 13.787], [7.951, 4.32, 11.282], [0.926, 11.831, 11.203], [2.661, 14.08, 6.195], [12.411, 0.87, 4.853], [9.731, 12.734, 6.439], [12.273, 6.276, 11.93], [7.764, 1.637, 0.034], [12.167, 11.232, 4.034], [11.316, 13.031, 10.223], [0.323, 11.76, 4.232], [9.991, 0.696, 10.975], [0.797, 12.72, 6.318], [2.173, 10.837, 9.461], [9.207, 13.559, 2.515], [8.412, 3.755, 13.506], [8.767, 14.074, 12.852], [7.372, 5.199, 0.893]], "Te": [[2.547, 1.118, 8.658], [1.125, 2.426, 13.069], [1.446, 6.495, 0.87], [2.649, 13.017, 12.638], [4.42, 4.842, 5.533], [1.473, 4.598, 9.473], [13.405, 4.698, 4.099], [6.9, 8.302, 9.948], [5.236, 1.475, 13.843], [1.945, 2.165, 5.157], [5.158, 3.634, 8.853], [4.481, 11.862, 9.118], [1.81, 9.762, 3.718], [1.232, 13.309, 2.448], [0.156, 9.856, 12.605], [1.565, 7.011, 6.71], [12.231, 10.055, 1.784], [5.105, 8.584, 0.453], [4.966, 4.729, 1.706], [7.735, 14.035, 7.382], [2.948, 8.526, 10.368], [4.689, 12.89, 5.457], [7.185, 12.05, 2.72], [11.502, 2.01, 1.576], [5.932, 1.839, 3.38], [9.94, 7.289, 11.929], [7.001, 12.707, 11.666], [7.579, 7.357, 3.859], [10.511, 10.879, 11.263], [4.192, 5.44, 11.91], [8.931, 10.365, 6.334], [12.612, 13.086, 14.07], [4.844, 9.333, 6.512], [12.036, 6.302, 7.345]]}}, "run_times": ["melt and quench on a learned NEP in LAMMPS, and an anneal on PET-MAD-S 1.6, 6 runs (100 atoms): 1,461 to 2,010 s each on 4 vCPUs (AMD EPYC).", "r²SCAN+rVV10 relaxation in VASP, 6 runs (100 atoms): 330 to 3,017 s each on 16 vCPUs (AMD EPYC, Intel Xeon).", "r²SCAN response to a field in VASP, 4 runs (100 atoms): 2,297 to 3,890 s each on 16 vCPUs (AMD EPYC).", "r²SCAN+rVV10 force constants in VASP, 4 runs (100 atoms): 383 to 742 s each on 16 vCPUs (AMD EPYC, Intel Xeon).", "r²SCAN+rVV10 elastic constants in VASP, 6 runs (100 atoms): 712 to 2,332 s each on 16 vCPUs (AMD EPYC, Intel Xeon).", "HSE06 levels in VASP, 4 runs (100 atoms): 147 to 205 s each on 16 vCPUs (AMD EPYC).", "r²SCAN optical spectrum in VASP, 4 runs (100 atoms): 459 to 632 s each on 16 vCPUs (AMD EPYC)."]}